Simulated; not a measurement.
{"film": "amorphous In–Ga–Zn oxide (In:Ga:Zn = 4:1:1)", "defect": "one added H", "series": "Added H atoms in amorphous In–Ga–Zn oxide (In:Ga:Zn = 4:1:1), from site to site", "method": "Plane-wave PAW DFT in our DFT code, at the one k-point (¼, ¼, ¼) and at the film's own fixed lattice. r²SCAN found the structures, with the middle of a smooth cutoff at 330 eV in the searches and then at 540 eV. HSE06, DD-PBE0 and HISS are single points at those structures, at 510 eV. DD-PBE0 has 1/ε∞ = 0.257 of exact exchange, by the film's calculated ε∞, and HISS is a double range-separated hybrid. An even number of electrons was relaxed without spin, and then tested for a lower magnetic state in r²SCAN, but in the hybrids only at saddles with a narrow gap. \"HSE06, relaxed\" is no single point, but has each structure converged again in HSE06. At each charge DFT relaxed starting structures about the site, and for a full shell that stayed there a learned potential proposed more. The lowest form at the site was taken, which needn't be the lowest in the cell. Where hops were searched, it then settled, step by step, into any lower minimum that it reaches with its electrons kept, either over less than 0.2 eV or, if that minimum is no hop away, by a way no higher than its lowest hop. Values are for the settled form unless they say otherwise. H was searched throughout one sphere, of radius 3.5 Å about an O, so its forms lie at different places. At +1 it's a hydroxyl. At −1 it was searched as H⁻ on metal, and separately as a hydroxyl beside two electrons that metals trap within 4.2 Å of the H, and a level takes the lower of those in each method unless it says otherwise. That second search mostly began by drawing two metals together as the O between them made way. It had no learned potential, hops or settling, so how fast its form arises is unknown, and charge 0 wasn't started from it. A formation energy has the Fermi level at the conduction edge, counts O from ½O₂ and H from ½H₂ at rest, and has Kumagai and Oba's correction for a charge's images. A level (q/q′) is the Fermi level at which those charges tie. Levels are counted from the same method's conduction edge in the perfect cell, with its atoms at rest, so a negative one is in the gap and a positive one in the band. That edge is at Γ, from a 2×2×2 mesh. Electrons that spread over more than a quarter of the atoms are the band's, and give no value. Atoms' shares and charges, lengths and harmonic wavenumbers are r²SCAN's. A free energy adds the ideal gas and three modes for each atom that comes or goes, and no other change in the film's vibrations or edges. To see whether the glass itself had relaxed, each full shell's form was undone, with any missing O put back in the best of up to 25 holes. A form one hop away wasn't, and may include such a gain. It's the end of one of the lowest few hops, and others may end lower. In, Ga and Zn count as bonded to O within 2.65, 2.35 and 2.5 Å, and to H within 2.45, 2.2 and 2.25. A bond to O is broken or made if it passes that by 0.15 Å on both sides. Coordinates are in Å from the O, the vacant site, the H or the middle of two H.", "film's_making": "The film is modelled by 7 cubic, periodic and stoichiometric cells of 174 atoms, with no surface and no hydrogen of their own. A learned potential cooled each from a melt, at 10 K/ps from 1,900 to 700 K, at no pressure. 1 more of this film's cells was dropped for beginning to crystallise. r²SCAN relaxed the cells to zero pressure, though a cube keeps a shear stress of about 1 GPa, and aged them: it put a vacancy (neutral, and +2) or a proton at each O, or a hydride beside each metal atom, relaxed, undid that and relaxed again, and kept any form that was over 0.04 eV lower with no O–O or metal–metal bond. A wider search can still find lower ones. A sputtered or ALD film isn't made so, and its structure may differ.", "known_errors": "At 34 sites r²SCAN's search was repeated with twice the effort and another seed. Of their 60 forms, 49 kept their energy within 0.05 eV. Seven came out lower, by up to 0.4 eV (about 30% of r²SCAN's gap), and four higher, by up to 0.75. Forms in five compositions were relaxed again in cells eight times as large, in r²SCAN at the lower cutoff and with no new search. Some bare vacancies then gave their electrons to the band, and fell by 0.4 to 1.5 eV (30% of r²SCAN's gap or more), so the small cell can hold forms that a film wouldn't. They were all three neutral ones whose filled level lay within 0.3 eV of the conduction edge, three of 13 from there to 0.7, and seven of nine at +1 within 0.6, but none of 13 deeper forms. With electrons kept at the defect, 39 levels moved by 0.05 eV (root mean square; 4% of that gap), and 81 formation energies by 0.06, but 20 others, in which more than five atoms move over 0.5 Å, by 0.18 (15%). At the same structures, 16 r²SCAN levels differed in VASP by 0.04 eV, and 40 formation energies by 0.07 (root mean squares; 3 and 5% of the gap). From each method's conduction edge, 29 levels lay on average 0.57 eV higher in r²SCAN than in the RPA with G₀W₀'s edge, and 0.40 higher in HSE06 (19 and 14% of G₀W₀'s gap). DD-PBE0's and HISS's differed from the RPA's by 2 and 5% of it (root mean squares), though their gaps are 17% wider. Those tests were made before the hydroxyl was searched at −1. With about twice the starts its energy stayed within 0.05 eV at 17 of 24 sites, fell at six, by up to 0.3 eV (about 25% of r²SCAN's gap), and rose at one, by 0.4. A site then also starts from the whole cell's other minima, which lowered about one in eight, by a median of 0.3 eV and up to 1.2. Others may be missed by as much. In cells eight times as large, 20 forms with two electrons trapped beside one H were relaxed again too. Five of the nine whose filled level lay over r²SCAN's conduction edge or within 0.3 eV of it gave them to the band, but none of 11 deeper ones. With their electrons kept, their levels moved by 0.05 eV (root mean square; 3% of r²SCAN's gap). With the hydroxyl, 13 r²SCAN levels differed in VASP by 0.02 eV (2% of the gap), and 11 lay on average 0.57 eV over the RPA's, HSE06's 0.36 over, DD-PBE0's 0.04 under and HISS's 0.06 over (19, 12, 1 and 2% of G₀W₀'s gap). The correction for images puts its whole charge at the H, which by a model of two point charges lowers its level by about 0.02 eV.", "lab_check": "We found no measured thermodynamic level or formation energy of this defect in an amorphous film, so those and their trends with composition are unchecked. r²SCAN and HSE06 make H a shallow donor in crystalline ZnO, In₂O₃ and β-Ga₂O₃, as H or muonium is observed to be, while DD-PBE0 and HISS put its (+1/−1) level 0.3 eV under β-Ga₂O₃'s conduction edge. In dense amorphous InGaZnO₄ each method makes the lowest H⁺ stabler than the lowest H⁻ up to the conduction edge, in all eight cells, and in HSE06 no neutral atom was stable at any of 58 sites, as measured carriers and muons imply. A hydroxyl beside two trapped electrons, which was searched after that check, is stabler than the cell's lowest H⁺ at the edge in one of them in DD-PBE0 and HISS, and in none in r²SCAN or HSE06. With no bar set, H⁻'s filled level there (at the 50 or so sites where it stood out from the valence band) was on average 27% shallower in HSE06 than a measured state that grows with H but may be OH's, and 3 to 6% deeper in HISS and DD-PBE0. Five of hydrogen's harmonic wavenumbers in crystalline ZnO and In₂O₃ were 5.3% from measured ones in r²SCAN (root mean square, with the stretches' anharmonicity taken out), which just misses our bar of 5%. HSE06's gap of amorphous InGaZnO₄ is 21% under measured ones, and DD-PBE0's and HISS's are 8 to 9% over.", "cell": {"atoms": "In48 Ga12 Zn12 O102", "side_Å": 13.24, "film's_density_g/cm³": 6.37}, "site": "cell 7, site 106, an O that was chosen at random, apart from its cell's others", "cell's_gap_eV": {"r²SCAN": 1.05, "HSE06": 2.12, "DD-PBE0": 2.87, "HISS": 3.0, "HSE06, relaxed": 2.22}, "calculated_static_permittivity_in_the_correction": 14.0, "charges": [{"charge": "+1", "starting_structures": "54, of which 5 went to another place or bonding", "hydrogen_is": "a hydroxyl", "hydrogen": [{"nearest_O_Å": 0.98, "next_O_Å": 1.73, "between_those_O_Å": 2.55, "nearest_O's_metals": "In at 2.11 Å (6 O), In at 2.29 Å (6 O), In at 2.38 Å (6 O)", "Bader_charge_e": 0.61}], "from_the_chosen_site_Å": 3.37, "film's_change": {"furthest_move": "O by 0.75 Å", "move_over_0.5_Å": "2 O", "bonds_broken": "3 In–O", "bonds_made": "3 In–O"}, "atoms_within_3.5_Å_xyz": "H 0.00 0.00 0.00; O -0.61 -0.59 -0.49; O 1.70 0.22 0.24; In 1.40 -1.86 -0.34; In -2.10 1.07 -1.04; O -0.31 1.42 -2.20; In -1.76 -1.92 0.67; O -1.18 -0.81 2.32; Ga 2.25 0.71 -1.52; Ga 1.90 1.25 1.71; O 1.61 -0.85 -2.20; In -0.26 -0.65 -3.14; O -2.04 2.55 0.48; O -0.04 -3.34 0.08; O -3.34 -0.53 0.00; O 1.84 -2.30 1.81", "H's_wavenumbers_cm⁻¹": [3405, 1080, 774], "formation_energy_eV": {"r²SCAN": -1.21, "HSE06": -0.99, "DD-PBE0": -0.66, "HISS": -0.54, "HSE06, relaxed": -0.95}, "of_which_the_images'_correction_in_r²SCAN_eV": 0.09}, {"charge": "0", "searched_without": "any start from the hydroxyl beside trapped electrons, which with one electron may be a form too, and the lowest", "starting_structures": "3, of which 3 gave electrons to the conduction band", "no_form": "r²SCAN found none here, and the hybrids weren't tried."}, {"charge": "−1", "searched_as": "H⁻ on metal", "starting_structures": "45, of which 14 gave electrons to the conduction band and 1 went to another place or bonding", "hydrogen_is": "H on metal", "hydrogen": [{"nearest_O_Å": 2.471, "its_metals": "Ga at 1.55 Å (4 O)", "Bader_charge_e": -0.37}], "from_the_chosen_site_Å": 2.64, "film's_change": {"furthest_move": "Ga by 0.37 Å"}, "atoms_within_3.5_Å_xyz": "H 0.00 0.00 0.00; Ga 1.30 0.12 0.84; O -0.70 -1.95 -1.35; O 0.78 1.95 1.48; O 2.23 -1.19 -0.49; O -2.31 1.42 -0.03; In -2.27 -0.05 -1.57; O 1.08 -0.50 2.67; O -1.42 -2.05 1.66; O -0.78 0.37 -3.01; In -1.15 2.67 1.19; O 3.11 0.69 0.96; In 1.17 -2.96 -0.98; Ga 2.30 -0.63 -2.34; O 2.12 1.15 -2.46", "H's_wavenumbers_cm⁻¹": [1921, 808, 481], "highest_filled_Kohn–Sham_level_with_over_8%_on_H,_where_near_or_over_the_valence_edge_eV": {"r²SCAN": -0.71, "HSE06": -1.53, "DD-PBE0": -2.28, "HISS": -2.33, "HSE06, relaxed": -1.58}, "formation_energy_eV": {"r²SCAN": 1.51, "HSE06": 1.44, "DD-PBE0": 1.11, "HISS": 1.11, "HSE06, relaxed": 1.39}, "of_which_the_images'_correction_in_r²SCAN_eV": 0.11, "to_add_for_a_free_energy_eV": {"for its H, against 0.05 bar of H₂": {"100 °C": 0.31, "250 °C": 0.43}}}, {"charge": "−1", "searched_as": "a hydroxyl beside two trapped electrons", "starting_structures": "101, of which 58 gave electrons to the conduction band and 3 trapped their charge elsewhere in the film", "hydrogen_is": "a hydroxyl", "hydrogen": [{"nearest_O_Å": 0.999, "next_O_Å": 1.79, "between_those_O_Å": 2.78, "nearest_O's_metals": "In at 2.25 Å (6 O), In at 2.36 Å (6 O), In at 2.37 Å (4 O)", "Bader_charge_e": 0.61}], "trapped_electrons": {"in_a_bond_whose_level_is_mixed_with_r²SCAN's_highest_valence_state,_or_lies_under_it": "In with 3 O (and gains 0.60 e), In with 4 O (and gains 0.57 e)", "closest_of_those_metals": "In–In at 2.81 Å, against 3.69 in the perfect film"}, "from_the_chosen_site_Å": 1.42, "film's_change": {"furthest_move": "O by 2.66 Å", "move_over_0.5_Å": "4 O, 1 In and 1 Zn", "bonds_broken": "3 In–O and 1 Ga–O", "bonds_made": "2 In–O, 1 Ga–O and 1 Zn–O"}, "atoms_within_3.5_Å_xyz": "H 0.00 0.00 0.00; O 0.19 -0.67 0.72; O -0.31 1.40 -1.06; In -1.62 -0.29 2.01; In 1.47 0.86 2.00; In 0.22 -2.60 -0.64; O -1.27 -1.63 -1.86; Ga 0.15 3.04 -0.30; O -2.51 1.50 1.00; In -0.85 0.09 -2.99; O -0.51 1.26 2.87; O -2.99 -1.24 0.71; O 1.94 -2.12 -1.79; In -2.49 2.09 -0.98", "H's_wavenumbers_cm⁻¹": [3087, 1158, 1012], "trapped_electrons'_Kohn–Sham_level_eV": {"HSE06": -1.79, "DD-PBE0": -2.51, "HISS": -2.45, "HSE06, relaxed": -1.8}, "formation_energy_eV": {"r²SCAN": 0.4, "HSE06": 0.34, "DD-PBE0": 0.02, "HISS": 0.32, "HSE06, relaxed": 0.31}, "of_which_the_images'_correction_in_r²SCAN_eV": 0.06, "relaxed_at_+1,_in_r²SCAN_at_the_lower_cutoff": {"over_the_form_given_at_+1_eV": 2.2, "film's_furthest_atom_from_its_first_place_Å": 2.61}}], "level_(+1/−1)_from_the_conduction_edge_eV": {"r²SCAN": 0.8, "HSE06": 0.66, "DD-PBE0": 0.34, "HISS": 0.43, "HSE06, relaxed": 0.63}, "that_level_with_each_form_at_−1_eV": {"searched as H⁻ on metal": {"r²SCAN": 1.36, "HSE06": 1.22, "DD-PBE0": 0.89, "HISS": 0.82, "HSE06, relaxed": 1.17}, "searched as a hydroxyl beside two trapped electrons": {"r²SCAN": 0.8, "HSE06": 0.66, "DD-PBE0": 0.34, "HISS": 0.43, "HSE06, relaxed": 0.63}}, "stable_charge_at_the_conduction_edge,_before_any_hop": {"r²SCAN": "+1", "HSE06": "+1", "DD-PBE0": "+1", "HISS": "+1", "HSE06, relaxed": "+1"}, "those_methods_agree_on_it": true, "notes": ["At charge +1, the film doesn't go back once the defect is undone, but in r²SCAN stays 0.07 eV over where it began.", "In the second form at −1, the film doesn't go back once the defect is undone, but in r²SCAN stays 2.30 eV over where it began."], "note_on_the_runs": "A run of rough relaxations has up to four, with the time of all and the steps of the longest.", "run_times": ["rough r²SCAN relaxations of a search, in our DFT code, 31 runs (174 to 175 atoms): 54 to 577 s each on 8 vCPUs (AMD EPYC, Intel Xeon).", "relaxations with a learned potential, and not DFT, 2 runs (175 atoms): 8 s each on one shared H100.", "r²SCAN relaxation and single point, in our DFT code, 5 runs (174 to 175 atoms): 276 to 518 s each on 8 vCPUs (AMD EPYC, Intel Xeon).", "single points in HSE06, DD-PBE0, HISS, with the search for lower states, in our DFT code, 3 runs (174 to 175 atoms): 43 to 58 s each on one H200.", "HSE06 relaxation and single point, in our DFT code, 3 runs (174 to 175 atoms): 23 to 33 s each on one H200.", "r²SCAN force constants by finite differences, in our DFT code, 3 runs (175 atoms): 250 to 501 s each on 8 vCPUs (AMD EPYC).", "the molecule H₂ in each method, in our DFT code (2 atoms): 136 s on one H200.", "rough r²SCAN relaxations of a search, in our DFT code, 28 runs (174 to 175 atoms): 205 to 2,723 s each on 4 vCPUs (AMD EPYC, Intel Xeon).", "single points in HSE06, DD-PBE0, HISS, with the search for lower states, in our DFT code (175 atoms): 67 s on one H100.", "HSE06 relaxation and single point, in our DFT code (175 atoms): 26 s on one H100.", "rough r²SCAN relaxations of a search, in our DFT code (174 atoms): 11 s on one H200.", "r²SCAN relaxation and single point, in our DFT code (174 atoms): 15 s on one H200.", "single points in r²SCAN, HSE06, DD-PBE0, HISS, with the search for lower states, in our DFT code (174 atoms): 137 s on one H200.", "single points in HSE06, with the search for lower states, in our DFT code (174 atoms): 41 s on one H200."]}